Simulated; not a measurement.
{"formula": "Ta2Pd9Ga", "space_group": "P4/mmm", "property": "relaxed structure and formation energy", "method": {"name": "r²SCAN", "program": "dft", "known_error": "On alloys and other crystals with few anions or none in our tests, it missed measured formation enthalpies by 0.05 eV per atom and volumes by 1.5% on average. Its competing phases and elements may have used any of our builds. Put on one zero, their energies agreed within 0.13 meV per atom in nine of ten, but about one magnetic run in fifty ended in another state."}, "notes": ["A learned potential took the relaxation's first steps, and DFT finished it. No distortion of lower symmetry was looked for, except any that an order of spins or orbitals brings, so the crystal may be unstable against one.", "The values with spin–orbit coupling rest on a further run, with no atom moved. All the others leave it out.", "The hull is built from a list of measured and predicted phases of these elements, in the same method. Most of those were relaxed by a learned potential and then loosely by DFT, which in a few left the potential's cell as it was.", "In our tests the cohesive energies of 22 transition metals missed by 0.4 eV per atom on average, and a compound carries its elements' errors in proportion.", "The states at the Fermi level are averaged over about 0.1 eV.", "A label such as Pd1 counts that element's sites, in the structure's order.", "The formation energy is relative to bcc Ta, fcc Pd (ferromagnetic in r²SCAN, unlike the real metal; the moments lower that metal by about 10 meV per Pd atom) and α-Ga.", "Our list of phases has no other structure of this formula, so none was compared."], "values": {"formation_energy_eV_per_atom": -0.462, "energy_above_hull_meV_per_atom": 46, "cohesive_energy_eV_per_atom": 5.1, "band_gap_eV": 0.0, "states_at_fermi_level_per_eV_per_atom": 0.61, "unenhanced_sommerfeld_coefficient_mJ_per_K2_per_mol_of_atoms": 1.45, "density_g_per_cm3": 12.77, "volume_Å3_per_atom": 15.05, "magnetic_order": "none", "formation_energy_with_spin_orbit_eV_per_atom": -0.465, "band_gap_with_spin_orbit_eV": 0.0, "states_at_fermi_level_with_spin_orbit_per_eV_per_atom": 0.55, "dimensions_of_bonding": 3, "is_polar": false, "nearest_neighbours_Å": {"Ta–Pd": 2.7, "Pd–Pd": 2.75, "Pd–Ga": 2.77}, "neighbours": {"Ta": "12 Pd (4 at 2.70, 4 at 2.77 and 4 at 2.83 Å) [cuboctahedron]", "Pd1": "4 Ga at 2.77 Å and 8 Pd at 2.80 Å [cuboctahedron]", "Pd2": "8 Pd (4 at 2.75 and 4 at 2.77 Å) and 4 Ta at 2.83 Å [cuboctahedron]", "Pd3": "8 Pd (4 at 2.75 and 4 at 2.77 Å) and 4 Ta at 2.77 Å [cuboctahedron]", "Pd4": "2 Ta at 2.70 Å, 8 Pd (6 at 2.77 and 2 at 2.80 Å) and 2 Ga at 2.80 Å [cuboctahedron]", "Ga": "12 Pd (4 at 2.77 and 8 at 2.80 Å) [cuboctahedron]"}, "shortest_distances_of_other_pairs_Å": {"Ta–Ga": 3.85, "Ta–Ta": 3.92, "Ga–Ga": 3.92}, "lowest_mixture_of_other_formulas": [{"formula": "TaPd6Ga", "space_group": "P4/mmm", "share_of_atoms": 0.667, "formation_energy_eV_per_atom": -0.523, "structure_is_by_analogy": true}, {"formula": "TaPd3", "space_group": "I4/mmm", "share_of_atoms": 0.333, "formation_energy_eV_per_atom": -0.481, "structure_is_from": "the Materials Project"}], "energy_above_that_mixture_meV_per_atom": 46}, "structure": {"cell": {"a": 3.918, "c": 11.768}, "sites": [["Ta", "2g", 0, 0, 0.3269], ["Pd", "1c", 0.5, 0.5, 0], ["Pd", "2e", 0, 0.5, 0.5], ["Pd", "2h", 0.5, 0.5, 0.3355], ["Pd", "4i", 0, 0.5, 0.1694], ["Ga", "1a", 0, 0, 0]], "relaxed_in": "r²SCAN", "before_relaxation": {"source": "a calculated one from the Alexandria database", "space_group": "P4/mmm", "cell": {"a": 3.955, "c": 11.856}, "sites": [["Ta", "2g", 0, 0, 0.3271], ["Pd", "1c", 0.5, 0.5, 0], ["Pd", "2e", 0, 0.5, 0.5], ["Pd", "2h", 0.5, 0.5, 0.3355], ["Pd", "4i", 0, 0.5, 0.1697], ["Ga", "1a", 0, 0, 0]]}}, "notes_on_the_results": {"notes": ["No lower state came from starting with parallel or opposed spins."]}, "run_times": {"relaxation_and_ground_state": ["The learned potential PET-MAD, first guess at the structure, which DFT may not use (12 atoms): 11 s on 4 vCPUs (AMD EPYC).", "r²SCAN single point, 10 runs (12 atoms): from 12 s (243 k-points, light settings) to 45 s (243 k-points, spin-polarised, light settings) on 4 vCPUs (Intel Xeon), summing to 4.5 min.", "r²SCAN single point, 4 runs (24 atoms, spin-polarised, light settings): from 11 s (100 k-points) to 36 s (98 k-points) on 16 vCPUs, summing to 83 s.", "r²SCAN relaxation (12 atoms, 196 k-points, 5 steps): 10 s on 16 vCPUs (Intel Xeon).", "r²SCAN single point with band energies (12 atoms, 256 k-points, bands at 126 k-points): 13 s on 16 vCPUs (Intel Xeon).", "r²SCAN single point with density of states (12 atoms, 128 k-points, 1,024-point k-mesh for the density of states): 11 s on 16 vCPUs (AMD EPYC).", "r²SCAN+SOC single point with density of states (12 atoms, 128 k-points, 1,024-point k-mesh for the density of states): 33 s on 16 vCPUs (Intel Xeon).", "Together these used 59 vCPU-minutes."]}}